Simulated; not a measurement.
{"formula": "BaTiF6", "space_group": "R-3m", "property": "Seebeck coefficient against doping and temperature", "of": {"carriers": "holes"}, "method": {"name": "Boltzmann equation at a constant relaxation time, on HSE06's bands with spin–orbit coupling, as our own script fitted them to its levels and r²SCAN's", "program": "The DFT code and BoltzTraP2 26.3.1"}, "notes": ["BoltzTraP2 interpolated the bands from 69 k-points that symmetry leaves distinct, and misses further points near the edges by about 1 meV.", "Each mass is that of one parabolic band with as many holes and the same conductivity or Seebeck coefficient.", "The values without an axis are for grains of all orientations side by side.", "While one sign of carrier conducts, the coefficient depends on how the relaxation time changes with energy, and not on its length. The second set of values has scattering in proportion to the density of states, which in doped crystals missed measurements by more, nearly always falling short, and sometimes had the wrong sign.", "Doping only moves the Fermi level in the static crystal's bands, which is crude at 10²¹ per cm³. Phonon drag and polarons are left out, and whether the crystal can be so doped or so heated isn't calculated.", "The remaining notes are on the crystal's structure and ground state.", "The gap of a halide in r²SCAN is typically 25 to 35% too narrow, by our tests."], "caution": "Some of these results are doubtful; see the notes after them.", "values": {"net_doping_per_cm3": [1e+18, 1e+19, 1e+20, 1e+21], "seebeck_coefficient_microvolt_per_K": {"300 K": [664, 466, 272, 105], "600 K": [752, 554, 357, 169], "900 K": [798, 600, 402, 208]}, "seebeck_coefficient_with_scattering_by_density_of_states_microvolt_per_K": {"300 K": [612, 415, 223, 70], "600 K": [700, 502, 305, 122], "900 K": [746, 548, 350, 158]}, "seebeck_coefficient_by_axis_microvolt_per_K": {"a": {"300 K": [665, 467, 272, 105], "600 K": [753, 554, 357, 170], "900 K": [798, 599, 402, 208]}, "c": {"300 K": [662, 464, 270, 102], "600 K": [749, 551, 354, 166], "900 K": [800, 602, 404, 213]}}, "conductivity_over_relaxation_time_1e18_per_ohm_m_s": {"300 K": [0.0088, 0.088, 0.88, 8.4], "600 K": [0.0082, 0.082, 0.81, 7.8], "900 K": [0.0071, 0.071, 0.7, 6.6]}, "conductivity_over_relaxation_time_by_axis_1e18_per_ohm_m_s": {"a": {"300 K": [0.012, 0.12, 1.2, 11], "600 K": [0.011, 0.11, 1.1, 11], "900 K": [0.0095, 0.095, 0.95, 8.9]}, "c": {"300 K": [0.0027, 0.027, 0.27, 2.6], "600 K": [0.0025, 0.025, 0.25, 2.3], "900 K": [0.0021, 0.021, 0.21, 2.0]}}, "fermi_level_below_the_valence_band_top_eV": {"300 K": [-0.14, -0.08, -0.01, 0.09], "600 K": [-0.33, -0.21, -0.09, 0.06], "900 K": [-0.54, -0.36, -0.18, 0.01]}, "conductivity_mass_in_electron_masses": {"300 K": [3.2, 3.2, 3.2, 3.3], "600 K": [3.4, 3.4, 3.5, 3.6], "900 K": [4.0, 4.0, 4.0, 4.2]}, "seebeck_mass_in_electron_masses": {"300 K": [3.8, 3.8, 3.8, 3.8], "600 K": [3.7, 3.7, 3.7, 3.7], "900 K": [3.5, 3.5, 3.5, 3.4]}, "highest_power_factor_over_relaxation_time_1e10_W_per_m_K2_s": {"300 K": 9.6, "600 K": 22, "900 K": 29}, "doping_at_that_power_factor_per_cm3": {"300 K": 6e+20, "600 K": 1e+21, "900 K": 1e+21}, "seebeck_coefficient_at_that_power_factor_microvolt_per_K": {"300 K": 136, "600 K": 169, "900 K": 208}, "gap_of_these_bands_eV": 6.71}, "structure": {"cell": {"a": 7.408, "c": 7.224}, "sites": [["Ba", "3a", 0, 0, 0], ["Ti", "3b", 0, 0, 0.5], ["F", "18h", 0.1163, 0.8837, 0.6562]], "relaxed_in": "r²SCAN", "starting_structure": "a calculated one from the Materials Project"}, "ground_state": {"method": "r²SCAN", "program": "dft", "energy_above_hull_meV_per_atom": 0, "magnetic_order": "none"}, "notes_on_the_results": {"notes": ["The bands are r²SCAN's, corrected by a fit to HSE06's own levels at 57 k-points. Near the edges the fit misses a point that is left out of it by about 1 meV, on average.", "The bands have a gap of 6.71 eV, against a gap of 5.05 eV in r²SCAN with spin–orbit coupling.", "Within 0.3 eV of their top, the valence bands have maxima at Γ (one valley).", "The highest power factor is sought among the dopings of 10¹⁷ to 10²¹ per cm³ that give the coefficient the carriers' own sign, and leave the Fermi level within 0.5 eV of the gap. At 600 and 900 K it is still rising at one of those limits."], "on_the_method": {"known_error": "In our only tests with gaps over 1 eV in r²SCAN, on three oxides and TiCoSb, whose gaps reach 2.2 eV, it fell short of all 14 measured coefficients, typically by a third."}}, "run_times": {"this_property": ["r²SCAN+SOC single point with band energies, 2 runs (8 atoms, 100 k-points): 9 s (bands at 40 k-points) and 12 s (bands at 69 k-points) on 16 vCPUs (AMD EPYC).", "r²SCAN+SOC single point with band energies (8 atoms, 100 k-points, bands at 12 k-points): 11 s on 4 vCPUs (AMD EPYC).", "Gaussian-process model of a hybrid's correction to the bands, 3 runs: 1 to 2 s each on 4 vCPUs, summing to 5 s.", "HSE06+SOC single point with band energies, 2 runs (8 atoms, 54 k-points, light settings): 45 s (bands at 20 k-points) and 78 s (bands at 25 k-points) on 16 vCPUs (AMD EPYC).", "BoltzTraP2, band interpolation and Boltzmann transport (8 atoms, 11 bands, 69 irreducible k-points): 7 s on 4 vCPUs (AMD EPYC).", "BoltzTraP2, band interpolation and search for valleys (8 atoms, 11 bands, 69 irreducible k-points): 3 s on 4 vCPUs (AMD EPYC).", "Together these used 40 vCPU-minutes."]}}